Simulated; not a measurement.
{"formula": "NiPS", "space_group": "P2_13", "property": "phonon spectrum", "method": {"name": "harmonic phonons by finite displacements in r²SCAN", "program": "The DFT code for the forces and phonopy 4.13 for the interpolation, with our own scripts for the force constants and sums", "known_error": "In our tests on crystals that r²SCAN makes magnetic metals, the highest optical frequency at Γ, without any longitudinal shift, was typically 4% from the measured one and at worst 19% (12 crystals), but it gave a stable ferromagnet (hcp Co) a large imaginary mode in two programs."}, "notes": ["The force constants are from frozen waves at 4 distinct wavevectors, on a superlattice that is at least 11 Å across.", "The electrons are smeared by 0.15 eV, which weakens any anomaly that comes from the Fermi surface.", "The sums over the modes are given whether or not the crystal survives to each temperature, and leave out anharmonicity, thermal expansion, the electrons' part and the spins' part.", "The k-points can move a metal's low modes far: in our tests a denser mesh raised one by half in one metal, and made a large imaginary one real in another.", "The spectrum is that of this magnetic state, and weak moments that the real metal lacks could hide an instability.", "An instability that the Fermi surface causes between the calculated wavevectors could be missed, as could a weak one to a uniform strain.", "The Debye temperature is that of a Debye spectrum with the same mean frequency, and can lie far from the usual one, which rests on the sound waves.", "The dispersion's lines are in the reciprocal axes of the conventional cell, and run from Γ up to the wave that doubles the primitive cell. A point with * is interpolated, which is least sure for the lowest branches, and can make a real mode imaginary.", "The remaining notes are on the crystal's structure and ground state.", "A real form can lie above another if it is made at high pressure or temperature. DFT can also misrank two forms, as r²SCAN puts rutile above anatase, and hcp Co above bcc."], "caution": "The crystal's structure or ground state is in some doubt; see the notes after the results.", "values": {"has_imaginary_modes": false, "highest_frequency_cm-1": 444, "optical_frequencies_at_gamma_cm-1": [158, 158, 158, 166, 175, 175, 217, 217, 217, 258, 258, 258, 269, 269, 269, 277, 277, 277, 303, 303, 303, 310, 310, 326, 326, 326, 337, 337, 337, 405, 438, 438, 438], "frequencies_at_zone_boundary_cm-1": {"X": [101, 101, 108, 108, 171, 171, 185, 185, 193, 193, 204, 204, 239, 239, 239, 239, 268, 268, 271, 271, 290, 290, 297, 297, 307, 307, 318, 318, 331, 331, 340, 340, 419, 419, 444, 444], "M": [142, 142, 150, 150, 159, 159, 171, 171, 199, 199, 208, 208, 225, 225, 227, 227, 241, 241, 268, 268, 279, 279, 299, 299, 322, 322, 323, 323, 329, 329, 343, 343, 433, 433, 437, 437], "R": [166, 166, 166, 166, 180, 180, 180, 180, 201, 201, 201, 201, 224, 224, 224, 224, 226, 226, 226, 226, 291, 291, 291, 291, 330, 330, 330, 330, 331, 331, 331, 331, 434, 434, 434, 434]}, "dispersion_cm-1": {"(ζ, 0, 0)": {"ζ = 0": [0, 0, 0, 158, 158, 158, 166, 175, 175, 217, 217, 217, 258, 258, 258, 269, 269, 269, 277, 277, 277, 303, 303, 303, 310, 310, 326, 326, 326, 337, 337, 337, 405, 438, 438, 438], "ζ = 1/4*": [51, 56, 95, 142, 152, 165, 177, 180, 182, 207, 208, 211, 246, 247, 252, 261, 265, 270, 274, 283, 283, 296, 297, 298, 306, 316, 316, 327, 327, 329, 338, 343, 408, 432, 441, 441], "ζ = 1/2": [101, 101, 108, 108, 171, 171, 185, 185, 193, 193, 204, 204, 239, 239, 239, 239, 268, 268, 271, 271, 290, 290, 297, 297, 307, 307, 318, 318, 331, 331, 340, 340, 419, 419, 444, 444]}, "(ζ, ζ, 0)": {"ζ = 0": [0, 0, 0, 158, 158, 158, 166, 175, 175, 217, 217, 217, 258, 258, 258, 269, 269, 269, 277, 277, 277, 303, 303, 303, 310, 310, 326, 326, 326, 337, 337, 337, 405, 438, 438, 438], "ζ = 1/4*": [76, 83, 128, 149, 159, 161, 168, 176, 193, 198, 207, 210, 238, 238, 242, 252, 258, 264, 275, 278, 283, 285, 297, 300, 312, 315, 320, 322, 326, 334, 338, 343, 412, 436, 436, 443], "ζ = 1/2": [142, 142, 150, 150, 159, 159, 171, 171, 199, 199, 208, 208, 225, 225, 227, 227, 241, 241, 268, 268, 279, 279, 299, 299, 322, 322, 323, 323, 329, 329, 343, 343, 433, 433, 437, 437]}, "(ζ, ζ, ζ)": {"ζ = 0": [0, 0, 0, 158, 158, 158, 166, 175, 175, 217, 217, 217, 258, 258, 258, 269, 269, 269, 277, 277, 277, 303, 303, 303, 310, 310, 326, 326, 326, 337, 337, 337, 405, 438, 438, 438], "ζ = 1/4*": [99, 99, 150, 159, 161, 163, 171, 177, 182, 200, 207, 209, 231, 234, 237, 248, 248, 254, 264, 268, 283, 287, 299, 303, 313, 320, 320, 323, 328, 334, 338, 343, 416, 438, 438, 438], "ζ = 1/2": [166, 166, 166, 166, 180, 180, 180, 180, 201, 201, 201, 201, 224, 224, 224, 224, 226, 226, 226, 226, 291, 291, 291, 291, 330, 330, 330, 330, 331, 331, 331, 331, 434, 434, 434, 434]}}, "density_of_states": {"bin_width_cm-1": 25, "percent_of_modes": [0, 0, 1, 1, 2, 4, 8, 9, 9, 11, 8, 11, 11, 12, 0, 0, 2, 9]}, "mean_frequency_cm-1": 263, "mean_frequency_by_element_cm-1": {"Ni": 205, "P": 301, "S": 284}, "debye_temperature_of_the_mean_frequency_K": 505, "widest_gap_cm-1": 61, "branch_groups": [{"branches": 32, "range_cm-1": [0, 344], "kinetic_energy_percent": {"Ni": 37, "S": 31, "P": 31}}, {"branches": 4, "range_cm-1": [405, 444], "kinetic_energy_percent": {"P": 51, "S": 48}}], "zero_point_energy_meV_per_atom": 49.0, "vibrational_free_energy_meV_per_atom": {"50 K": 49, "100 K": 48, "200 K": 38, "298 K": 19, "600 K": -79, "1000 K": -267}, "vibrational_entropy_J_per_K_mol_atoms": {"50 K": 0.7, "100 K": 4.5, "200 K": 14.3, "298 K": 22.4, "600 K": 38.5, "1000 K": 51.0}, "isochoric_heat_capacity_J_per_K_mol_atoms": {"50 K": 2.2, "100 K": 9.5, "200 K": 18.5, "298 K": 21.6, "600 K": 24.0, "1000 K": 24.6}, "isochoric_specific_heat_at_298_K_J_per_g_K": 0.533, "mean_on_site_force_constant_N_per_m": {"Ni": 159, "P": 179, "S": 166}, "rms_displacement_along_one_axis_at_298_K_Å": {"Ni": 0.068, "P": 0.07, "S": 0.07}, "rms_displacement_along_one_axis_at_0_K_Å": {"Ni": 0.04, "P": 0.046, "S": 0.046}}, "structure": {"cell": {"a": 5.54}, "sites": [["Ni", "4a", 0.0056, 0.0056, 0.0056], ["P", "4a", 0.611, 0.611, 0.611], ["S", "4a", 0.3887, 0.3887, 0.3887]], "relaxed_in": "r²SCAN", "starting_structure": "a measured one from the Crystallography Open Database"}, "ground_state": {"method": "r²SCAN", "program": "dft", "energy_above_hull_meV_per_atom": 32, "magnetic_order": "ferromagnetic", "kind_of_order_is_decided_in_this_method": false}, "notes_on_the_results": {"notes": ["The zone's boundary is listed only where a wave doubles the cell. The softest mode there has 52% of its kinetic energy on Ni, 25% on P and 22% on S, and moves the atoms mostly across the wavevector.", "The forces are those of its calculated ferromagnetic order at 0 K.", "The remaining notes are on the crystal's structure and ground state.", "The crystal lies 32 meV per atom above another structure of this formula, one built by analogy with a form of PdPS, in space group Pbcn.", "The magnetic order is undecided, since the lowest states are too close to rank with confidence. DFT often gives a metal weak moments that the real one lacks, so this one's may not be real."]}, "run_times": {"this_property": ["r²SCAN single point, 28 runs (spin-polarised): from 23 s (12 atoms, 864 k-points) to 5.8 min (24 atoms, 432 k-points) on 16 vCPUs, summing to 1.7 h.", "phonopy, phonon spectrum and thermal properties from given force constants (12 atoms): 2 s on 4 vCPUs (AMD EPYC).", "phonopy, phonon density of states from given force constants (12 atoms): 2 s on 4 vCPUs (AMD EPYC).", "phonopy, phonon dispersion from given force constants (12 atoms): 2 s on 4 vCPUs (AMD EPYC).", "Together these used 27 vCPU-hours."]}}